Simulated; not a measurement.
{"series": "Atoms on a site of Sn, in monolayer SnSe", "what_changes": "what is put in", "about": "These values are gathered from the members' own records, and the series may have further members that aren't given here. A pair of members is compared in the methods that have both. The methods disagree on it if two put it in opposite orders, each by more than any stated margin, and it's otherwise too close to tell if one is within that margin. Signs are counted likewise. A percentage is null where the mean size is within the margin. Agreement between methods doesn't show that they're right.", "quantities": [{"quantity": "the neutral defect's formation energy, with every element from its own phase, in eV", "methods_and_checks": ["Plane-wave DFT, of single defects or pairs in free-standing monolayers, in cells of 72 to 252 sites at Γ, with no spin–orbit coupling. Each charge's lowest shape and spin was searched for, and charged cells are corrected to a lone defect. HSE06, r²SCAN+rVV10 and rev-vdW-DF2 are relaxed on their own lattices. The screened hybrid, whose exact exchange follows the sheet's screening, is a single point on HSE06's structure. X_Y is X on a site of Y, v a vacancy, ad an adatom and i an interstitial. The levels missed their lab check, by about 15% of the gap against 12 that were measured on substrates, and ordered those no better than chance. HSE06's type of doping was right in 24 of 26 cases. No formation energy was checked against a measurement."], "members": [{"member": "v_Sn", "HSE06": 1.23, "r²SCAN+rVV10": 1.33, "rev-vdW-DF2": 1.55}, {"member": "Na_Sn", "note": "A carrier spreads over the cell, so this value depends on the cell's size. In r²SCAN+rVV10 it moves by +0.29 eV from Γ to the zone's boundary.", "HSE06": -0.85, "r²SCAN+rVV10": -1.13, "rev-vdW-DF2": -0.96}, {"member": "Mg_Sn", "HSE06": -1.45, "r²SCAN+rVV10": -1.52, "rev-vdW-DF2": -1.33}, {"member": "Al_Sn", "HSE06": -0.15, "r²SCAN+rVV10": -0.09, "rev-vdW-DF2": 0.07}, {"member": "Si_Sn", "HSE06": 1.01, "r²SCAN+rVV10": 1.06, "rev-vdW-DF2": 1.01}, {"member": "P_Sn", "HSE06": 1.82, "r²SCAN+rVV10": 1.84, "rev-vdW-DF2": 1.83}, {"member": "Cu_Sn", "note": "A carrier spreads over the cell, so this value depends on the cell's size. In r²SCAN+rVV10 it moves by +0.18 eV from Γ to the zone's boundary.", "HSE06": 0.81, "r²SCAN+rVV10": 1.01, "rev-vdW-DF2": 1.05}, {"member": "Zn_Sn", "HSE06": -0.3, "r²SCAN+rVV10": -0.14, "rev-vdW-DF2": 0.06}, {"member": "Ga_Sn", "HSE06": 0.47, "r²SCAN+rVV10": 0.52, "rev-vdW-DF2": 0.54}, {"member": "Ge_Sn", "HSE06": 0.46, "r²SCAN+rVV10": 0.52, "rev-vdW-DF2": 0.42}, {"member": "As_Sn", "HSE06": 1.51, "r²SCAN+rVV10": 1.56, "rev-vdW-DF2": 1.55}, {"member": "Se_Sn", "note": "At the charge 0 the same atoms were 0.5 eV lower as another defect, in HSE06, which isn't counted.", "HSE06": 1.52, "r²SCAN+rVV10": 1.68, "rev-vdW-DF2": 1.85}, {"member": "Ag_Sn", "note": "A carrier spreads over the cell, so this value depends on the cell's size. In r²SCAN+rVV10 it moves by +0.29 eV from Γ to the zone's boundary.", "HSE06": 0.95, "r²SCAN+rVV10": 1.08, "rev-vdW-DF2": 1.09}, {"member": "Cd_Sn", "HSE06": -0.11, "r²SCAN+rVV10": -0.09, "rev-vdW-DF2": 0.11}, {"member": "In_Sn", "HSE06": 0.35, "r²SCAN+rVV10": 0.27, "rev-vdW-DF2": 0.39}, {"member": "Sb_Sn", "HSE06": 1.32, "r²SCAN+rVV10": 1.33, "rev-vdW-DF2": 1.32}, {"member": "Pb_Sn", "HSE06": -0.31, "r²SCAN+rVV10": -0.31, "rev-vdW-DF2": -0.12}, {"member": "Bi_Sn", "HSE06": 1.11, "r²SCAN+rVV10": 1.04, "rev-vdW-DF2": 1.06}], "agreement": {"margin": 0.1, "all methods": {"on_each_member's_sign": {"agree": 15, "disagree": 1, "too_close_to_tell": 2}, "on_each_pair's_order": {"agree": 137, "disagree": 0, "too_close_to_tell": 16}}, "r²SCAN+rVV10 against HSE06": {"on_each_member's_sign": {"agree": 16, "disagree": 0, "too_close_to_tell": 2}, "on_each_pair's_order": {"agree": 140, "disagree": 0, "too_close_to_tell": 13}, "mean_difference": 0.0317, "mean_absolute_difference_as_percent_of_the_mean_size": 10.0, "mean_absolute_difference_in_changes_between_members_as_percent_of_their_mean_size": 11.7}, "rev-vdW-DF2 against HSE06": {"on_each_member's_sign": {"agree": 15, "disagree": 1, "too_close_to_tell": 2}, "on_each_pair's_order": {"agree": 137, "disagree": 0, "too_close_to_tell": 16}, "mean_difference": 0.117, "mean_absolute_difference_as_percent_of_the_mean_size": 15.9, "mean_absolute_difference_in_changes_between_members_as_percent_of_their_mean_size": 16.1}}}, {"quantity": "the (+1/0) level, in eV above the middle of each method's own gap", "methods_and_checks": ["Plane-wave DFT, of single defects or pairs in free-standing monolayers, in cells of 72 to 252 sites at Γ, with no spin–orbit coupling. Each charge's lowest shape and spin was searched for, and charged cells are corrected to a lone defect. HSE06, r²SCAN+rVV10 and rev-vdW-DF2 are relaxed on their own lattices. The screened hybrid, whose exact exchange follows the sheet's screening, is a single point on HSE06's structure. X_Y is X on a site of Y, v a vacancy, ad an adatom and i an interstitial. The levels missed their lab check, by about 15% of the gap against 12 that were measured on substrates, and ordered those no better than chance. HSE06's type of doping was right in 24 of 26 cases. No formation energy was checked against a measurement."], "members": [{"member": "v_Sn", "note": "HSE06's gap is 1.60 eV. The defect overlaps its images, so this value depends on the cell's size. In HSE06 the charge +1 is never the lowest (negative U).", "HSE06": -1.12, "screened hybrid": -1.12}, {"member": "Na_Sn", "note": "HSE06's gap is 1.60 eV. A carrier spreads over the cell at one of the two charges, so this value depends on the cell's size. In r²SCAN+rVV10 it moves by +0.29 eV from Γ to the zone's boundary. At the charge +1 the carrier is lower when spread over the cell in r²SCAN+rVV10, where a higher state that holds it is counted.", "HSE06": -0.61, "screened hybrid": -0.65, "r²SCAN+rVV10": -0.85}, {"member": "Mg_Sn", "note": "No such level was found in or near the gap, though a (+2/0) level was."}, {"member": "Al_Sn", "note": "HSE06's gap is 1.60 eV.", "HSE06": 0.26, "screened hybrid": 0.18, "r²SCAN+rVV10": 0.15, "rev-vdW-DF2": 0.27}, {"member": "Si_Sn", "note": "HSE06's gap is 1.60 eV. In HSE06 the charge +1 is never the lowest (negative U).", "HSE06": -0.64, "screened hybrid": -0.63, "r²SCAN+rVV10": -0.65}, {"member": "P_Sn", "note": "HSE06's gap is 1.60 eV. In HSE06 the charge 0 is never the lowest (negative U).", "HSE06": 0.2, "screened hybrid": 0.12, "r²SCAN+rVV10": 0.11, "rev-vdW-DF2": 0.16}, {"member": "Cu_Sn", "note": "HSE06's gap is 1.60 eV. A carrier spreads over the cell at one of the two charges, so this value depends on the cell's size. In r²SCAN+rVV10 it moves by +0.14 eV from Γ to the zone's boundary. At the charge +1 the carrier is lower when spread over the cell in r²SCAN+rVV10, where a higher state that holds it is counted.", "HSE06": -0.74, "screened hybrid": -0.84, "r²SCAN+rVV10": -0.98}, {"member": "Zn_Sn", "note": "No such level was found in or near the gap, though a (+2/0) level was."}, {"member": "Ga_Sn", "note": "HSE06's gap is 1.60 eV. In HSE06 the charge 0 is never the lowest (negative U).", "HSE06": 0.1, "screened hybrid": -0.01, "r²SCAN+rVV10": -0.05, "rev-vdW-DF2": -0.08}, {"member": "Ge_Sn", "note": "No such level was found in or near the gap."}, {"member": "As_Sn", "note": "HSE06's gap is 1.60 eV. In HSE06 the charge 0 is never the lowest (negative U).", "HSE06": 0.2, "screened hybrid": 0.12, "r²SCAN+rVV10": 0.13, "rev-vdW-DF2": 0.18}, {"member": "Se_Sn", "note": "HSE06's gap is 1.60 eV. At the charge 0 the same atoms were 0.5 eV lower as another defect, in HSE06, which isn't counted. In HSE06 the charge +1 is never the lowest (negative U).", "HSE06": -0.89, "screened hybrid": -0.93, "r²SCAN+rVV10": -0.78, "rev-vdW-DF2": -0.44}, {"member": "Ag_Sn", "note": "HSE06's gap is 1.60 eV. A carrier spreads over the cell at one of the two charges, so this value depends on the cell's size. In r²SCAN+rVV10 it moves by +0.28 eV from Γ to the zone's boundary. At the charge +1, r²SCAN+rVV10 has another shape or spin than HSE06, and rev-vdW-DF2 starts from that.", "HSE06": -0.64, "screened hybrid": -0.71, "r²SCAN+rVV10": -0.85}, {"member": "Cd_Sn", "note": "No such level was found in or near the gap, though a (+2/0) level was."}, {"member": "In_Sn", "note": "HSE06's gap is 1.60 eV. In HSE06 the charge 0 is never the lowest (negative U).", "HSE06": -0.09, "screened hybrid": -0.17, "r²SCAN+rVV10": -0.21, "rev-vdW-DF2": -0.23}, {"member": "Sb_Sn", "note": "HSE06's gap is 1.60 eV. In HSE06 the charge 0 is never the lowest (negative U).", "HSE06": 0.38, "screened hybrid": 0.32, "r²SCAN+rVV10": 0.29, "rev-vdW-DF2": 0.32}, {"member": "Pb_Sn", "note": "No such level was found in or near the gap."}, {"member": "Bi_Sn", "note": "HSE06's gap is 1.60 eV. In HSE06 the charge 0 is never the lowest (negative U).", "HSE06": 0.35, "screened hybrid": 0.25, "r²SCAN+rVV10": 0.21, "rev-vdW-DF2": 0.27}], "agreement": {"margin": 0.1, "all methods": {"on_each_member's_sign": {"agree": 11, "disagree": 0, "too_close_to_tell": 2}, "on_each_pair's_order": {"agree": 60, "disagree": 1, "too_close_to_tell": 17}}, "screened hybrid against HSE06": {"on_each_member's_sign": {"agree": 11, "disagree": 0, "too_close_to_tell": 2}, "on_each_pair's_order": {"agree": 65, "disagree": 0, "too_close_to_tell": 13}, "mean_difference": -0.0638, "mean_absolute_difference_as_percent_of_the_mean_size": 13.7, "mean_absolute_difference_in_changes_between_members_as_percent_of_their_mean_size": 6.8}, "r²SCAN+rVV10 against HSE06": {"on_each_member's_sign": {"agree": 10, "disagree": 0, "too_close_to_tell": 2}, "on_each_pair's_order": {"agree": 49, "disagree": 1, "too_close_to_tell": 16}, "mean_difference": -0.113, "mean_absolute_difference_as_percent_of_the_mean_size": 31.0, "mean_absolute_difference_in_changes_between_members_as_percent_of_their_mean_size": 19.9}, "rev-vdW-DF2 against HSE06": {"on_each_member's_sign": {"agree": 6, "disagree": 0, "too_close_to_tell": 2}, "on_each_pair's_order": {"agree": 19, "disagree": 0, "too_close_to_tell": 9}, "mean_difference": -0.0075, "mean_absolute_difference_as_percent_of_the_mean_size": 39.7, "mean_absolute_difference_in_changes_between_members_as_percent_of_their_mean_size": 46.3}}}, {"quantity": "the (0/-1) level, in eV above the middle of each method's own gap", "methods_and_checks": ["Plane-wave DFT, of single defects or pairs in free-standing monolayers, in cells of 72 to 252 sites at Γ, with no spin–orbit coupling. Each charge's lowest shape and spin was searched for, and charged cells are corrected to a lone defect. HSE06, r²SCAN+rVV10 and rev-vdW-DF2 are relaxed on their own lattices. The screened hybrid, whose exact exchange follows the sheet's screening, is a single point on HSE06's structure. X_Y is X on a site of Y, v a vacancy, ad an adatom and i an interstitial. The levels missed their lab check, by about 15% of the gap against 12 that were measured on substrates, and ordered those no better than chance. HSE06's type of doping was right in 24 of 26 cases. No formation energy was checked against a measurement."], "members": [{"member": "v_Sn", "note": "HSE06's gap is 1.60 eV. A carrier spreads over the cell at one of the two charges, so this value depends on the cell's size. In r²SCAN+rVV10 it moves by +0.17 eV from Γ to the zone's boundary. In HSE06 the charge -1 is never the lowest (negative U).", "HSE06": -0.11, "screened hybrid": -0.16, "r²SCAN+rVV10": -0.35, "rev-vdW-DF2": -0.58}, {"member": "Na_Sn", "note": "HSE06's gap is 1.60 eV. A carrier spreads over the cell, so this is a shallow, band-like level whose depth is mostly set by the cell's size, above all in the screened hybrid. In r²SCAN+rVV10 it moves by -0.30 eV from Γ to the zone's boundary.", "HSE06": -0.52, "screened hybrid": -0.6, "r²SCAN+rVV10": -0.44, "rev-vdW-DF2": -0.31}, {"member": "Mg_Sn", "note": "HSE06's gap is 1.60 eV. In HSE06 and the screened hybrid the perfect sheet's own level for trapped electrons is deeper than this one or within 0.2 eV of it, so in this step the defect holds them little better, if at all. In HSE06 the charge -1 is never the lowest (negative U).", "HSE06": 0.87, "screened hybrid": 0.82, "r²SCAN+rVV10": 0.84}, {"member": "Al_Sn", "note": "HSE06's gap is 1.60 eV. At the charge -1 the same atoms were 0.3 eV lower as another defect, in HSE06, which isn't counted.", "HSE06": 0.37, "screened hybrid": 0.36, "r²SCAN+rVV10": 0.37, "rev-vdW-DF2": 0.35}, {"member": "Si_Sn", "note": "No such level was found in or near the gap."}, {"member": "P_Sn", "note": "HSE06's gap is 1.60 eV. In HSE06 the charge 0 is never the lowest (negative U).", "HSE06": -0.18, "screened hybrid": -0.22, "r²SCAN+rVV10": -0.18, "rev-vdW-DF2": -0.05}, {"member": "Cu_Sn", "note": "HSE06's gap is 1.60 eV. A carrier spreads over the cell, so this is a shallow, band-like level whose depth is mostly set by the cell's size, above all in the screened hybrid. In r²SCAN+rVV10 it moves by -0.19 eV from Γ to the zone's boundary.", "HSE06": -0.53, "screened hybrid": -0.57, "r²SCAN+rVV10": -0.41, "rev-vdW-DF2": -0.31}, {"member": "Zn_Sn", "note": "HSE06's gap is 1.60 eV. In HSE06 and the screened hybrid the perfect sheet's own level for trapped electrons is deeper than this one or within 0.2 eV of it, so in this step the defect holds them little better, if at all. In HSE06 the charge -1 is never the lowest (negative U).", "HSE06": 0.87, "screened hybrid": 0.8, "r²SCAN+rVV10": 0.76, "rev-vdW-DF2": 0.79}, {"member": "Ga_Sn", "note": "HSE06's gap is 1.60 eV. In HSE06 the charge 0 is never the lowest (negative U).", "HSE06": -0.12, "screened hybrid": -0.07, "r²SCAN+rVV10": -0.08, "rev-vdW-DF2": -0.24}, {"member": "Ge_Sn", "note": "No such level was found in or near the gap."}, {"member": "As_Sn", "note": "HSE06's gap is 1.60 eV. In HSE06 the charge 0 is never the lowest (negative U).", "HSE06": -0.11, "screened hybrid": -0.16, "r²SCAN+rVV10": -0.12, "rev-vdW-DF2": 0.02}, {"member": "Se_Sn", "note": "HSE06's gap is 1.60 eV. A carrier spreads over the cell at one of the two charges, so this value depends on the cell's size. In r²SCAN+rVV10 it moves by +0.20 eV from Γ to the zone's boundary. At the charge 0 the same atoms were 0.5 eV lower as another defect, in HSE06, which isn't counted. In HSE06 the charge -1 is never the lowest (negative U).", "HSE06": -0.17, "screened hybrid": -0.17, "r²SCAN+rVV10": -0.42, "rev-vdW-DF2": -0.52}, {"member": "Ag_Sn", "note": "HSE06's gap is 1.60 eV. A carrier spreads over the cell, so this is a shallow, band-like level whose depth is mostly set by the cell's size, above all in the screened hybrid. In r²SCAN+rVV10 it moves by -0.30 eV from Γ to the zone's boundary.", "HSE06": -0.53, "screened hybrid": -0.6, "r²SCAN+rVV10": -0.45, "rev-vdW-DF2": -0.31}, {"member": "Cd_Sn", "note": "HSE06's gap is 1.60 eV. In HSE06 and the screened hybrid the perfect sheet's own level for trapped electrons is deeper than this one or within 0.2 eV of it, so in this step the defect holds them little better, if at all. In HSE06 the charge -1 is never the lowest (negative U).", "HSE06": 0.88, "screened hybrid": 0.83, "r²SCAN+rVV10": 0.84}, {"member": "In_Sn", "note": "HSE06's gap is 1.60 eV. In HSE06 the charge 0 is never the lowest (negative U).", "HSE06": -0.19, "screened hybrid": -0.19, "r²SCAN+rVV10": -0.17, "rev-vdW-DF2": -0.2}, {"member": "Sb_Sn", "note": "HSE06's gap is 1.60 eV. In HSE06 the charge 0 is never the lowest (negative U).", "HSE06": 0.07, "screened hybrid": 0.03, "r²SCAN+rVV10": 0.11, "rev-vdW-DF2": 0.21}, {"member": "Pb_Sn", "note": "No such level was found in or near the gap."}, {"member": "Bi_Sn", "note": "HSE06's gap is 1.60 eV. In HSE06 the charge 0 is never the lowest (negative U).", "HSE06": 0.18, "screened hybrid": 0.18, "r²SCAN+rVV10": 0.27, "rev-vdW-DF2": 0.35}], "agreement": {"margin": 0.1, "all methods": {"on_each_member's_sign": {"agree": 11, "disagree": 0, "too_close_to_tell": 4}, "on_each_pair's_order": {"agree": 73, "disagree": 7, "too_close_to_tell": 25}}, "screened hybrid against HSE06": {"on_each_member's_sign": {"agree": 13, "disagree": 0, "too_close_to_tell": 2}, "on_each_pair's_order": {"agree": 83, "disagree": 0, "too_close_to_tell": 22}, "mean_difference": -0.0333, "mean_absolute_difference_as_percent_of_the_mean_size": 10.5, "mean_absolute_difference_in_changes_between_members_as_percent_of_their_mean_size": 7.0}, "r²SCAN+rVV10 against HSE06": {"on_each_member's_sign": {"agree": 13, "disagree": 0, "too_close_to_tell": 2}, "on_each_pair's_order": {"agree": 77, "disagree": 0, "too_close_to_tell": 28}, "mean_difference": -0.014, "mean_absolute_difference_as_percent_of_the_mean_size": 20.2, "mean_absolute_difference_in_changes_between_members_as_percent_of_their_mean_size": 21.8}, "rev-vdW-DF2 against HSE06": {"on_each_member's_sign": {"agree": 10, "disagree": 0, "too_close_to_tell": 3}, "on_each_pair's_order": {"agree": 50, "disagree": 6, "too_close_to_tell": 22}, "mean_difference": 0.0131, "mean_absolute_difference_as_percent_of_the_mean_size": 57.5, "mean_absolute_difference_in_changes_between_members_as_percent_of_their_mean_size": 57.1}}}]}